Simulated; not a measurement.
{"formula": "TlPrMo2O8", "space_group": "P4/nnc", "property": "surface energy and band edges", "of": {"face": "(2 0 1)", "termination": "O (out of Mo2O2), with O at 1.11 Å, half a plane of Mo2O2 at 1.49 Å, O at 1.95 Å, TlPrO2 at 2.23 Å, O at 2.51 Å, O at 2.61 Å, Mo2O (out of Mo2O2) at 2.98 Å and O at 3.35 Å beneath it as cut"}, "method": {"name": "r²SCAN on a slab, with HSE06 for the band edges that are marked so", "program": "our DFT code", "known_error": "In our tests on ten faces, ionisation energies were on average 0.4 eV off in HSE06 and 0.8 in r²SCAN, and up to 1.1 and 1.7 too low (MgO), and seven faces' affinities 0.3 and 0.4 eV off on average, and up to 0.9 and 1.2; the surface energy is untested."}, "notes": ["The cut isn't flat, but goes round some atoms.", "The cut breaks 9.4 Tl–O (3.02 Å) and 6.3 Pr–O (2.48 Å) bonds per nm², for the two new faces together.", "The band edges leave out the 4f levels of Pr, which may really lie in the gap and set the ionisation energy or the affinity.", "The slab is bare and stoichiometric. A learned potential (PET-OMat) chose its cut and starting positions, from which r²SCAN relaxed it, with its middle held. A reconstruction may have been missed.", "The remaining notes are on the crystal's structure and ground state.", "Pr is calculated as trivalent, with its 4f electrons held in the core, so their moment and levels are left out. Its PAW file is pslibrary's, regenerated with an added f projector that was set by agreement with VASP.", "Pr's filled 4f level can really lie above the anions' bands, and narrow the gap greatly.", "The gap in r²SCAN is usually too narrow, unless a real 4f level lies inside it.", "The ground state's values with spin–orbit coupling are our DFT code's without it, plus the changes that VASP finds in r²SCAN, since our DFT code can't add it with our PAW files that hold 4f electrons in the core."], "caution": "Some of these results are doubtful; see the notes after them.", "structure": {"origin_choice": 2, "cell": {"a": 6.312, "c": 9.633}, "sites": [["Tl", "2a", 0.25, 0.25, 0.25], ["Pr", "2b", 0.25, 0.25, 0.75], ["Mo", "4d", 0.25, 0.75, 0], ["O", "16k", 0.0585, 0.6329, 0.1102]], "relaxed_in": "r²SCAN", "starting_structure": "a calculated one from the Materials Project", "slab": {"atoms": 144, "thickness_A": 18.0, "surface_cell": {"a": 6.31, "b": 20.27, "gamma": 90.0}}}, "values": {"surface_energy_J_per_m2": 0.44, "ionisation_energy_eV": 7.79, "electron_affinity_eV": 3.97, "ionisation_energy_hse06_eV": 8.31, "electron_affinity_hse06_eV": 3.68, "gap_at_face_eV": 3.82, "tensile_surface_stress_averaged_over_directions_N_per_m": 0.9, "outer_atoms_move_out_from_slab_middle_A": {"O": 0.09}}, "ground_state": {"method": "r²SCAN", "program": "our DFT code", "energy_above_hull_meV_per_atom": 0, "magnetic_order_without_4f_moments": "none"}, "notes_on_the_results": {"notes": ["The gap at the face isn't converged with thickness: a thinner slab's is at most 3.45 eV.", "The values leave out spin–orbit coupling, which takes the crystal's gap from 3.82 to 3.77 eV, and can move both band edges."]}, "run_times": {"this_property": ["The learned potential PET-OMat, first guess at the structure, which DFT may not use (24 atoms): 11 s on 4 vCPUs (AMD EPYC).", "The learned potential PET-OMat, screening and relaxations of candidate slabs, 4 runs (at most 128 atoms): from 4.6 min (1 face) to 17 min (13 faces) on 16 vCPUs (AMD EPYC), summing to 36 min.", "Our DFT code, r²SCAN relaxation in a fixed cell, 8 runs (cell with vacuum): from 19 s (72 atoms, 6 k-points, 5 steps) to 3.6 min (96 atoms, 4 k-points, 9 steps) on 16 vCPUs, summing to 15 min.", "Our DFT code, r²SCAN single point, 14 runs: from 11 s (48 atoms, 12 k-points, cell with vacuum) to 4.2 min (72 atoms, 45 k-points, cell with vacuum) on 16 vCPUs, summing to 16 min.", "Our DFT code, r²SCAN single point, 5 runs: from 12 s to 50 s (both of those: 24 atoms, 48 k-points) on 4 vCPUs, summing to 2.3 min.", "Our DFT code, r²SCAN single point with band energies, 4 runs (cell with vacuum): from 57 s (72 atoms, 12 k-points, bands at 17 k-points) to 4.6 min (144 atoms, 6 k-points, bands at 14 k-points) on 16 vCPUs, summing to 13 min.", "Our DFT code, r²SCAN single point with band energies, 2 runs (24 atoms, bands at 1 k-point): 11 s (18 k-points) and 14 s (32 k-points) on 4 vCPUs (Intel Xeon).", "Our DFT code, HSE06 single point with band energies (24 atoms, 18 k-points, bands at 3 k-points): 49 s on 16 vCPUs (AMD EPYC).", "Our DFT code, HSE06 single point (48 atoms, 4 k-points, cell with vacuum): 17 min on 16 vCPUs (Intel Xeon).", "Our DFT code, HSE06 single point, 3 runs (96 atoms, 2 k-points, cell with vacuum): 45 min to 1.7 h each on 32 vCPUs (Intel Xeon), summing to 3.9 h.", "Together these used 152 vCPU-hours.", "These runs were for 5 cuts of its faces together."]}}